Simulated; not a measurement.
{"formula": "BaSnTeO6", "space_group": "P312", "property": "piezoelectric response", "method": {"name": "r²SCAN, from the Berry phases and stresses of strained cells, the Born charges and the vibrations at Γ, at 0 K", "program": "dft", "known_error": "In our tests of r²SCAN on three crystals like wurtzite, d₃₃ was 2 to 20% from the measured one, and a soft crystal's coefficients, or those whose electrons' and atoms' parts largely cancel, can be much further off."}, "notes": ["The coefficients are the independent ones of one domain, in Voigt's notation, with x along a and y in the plane of a and b. e is for a held strain, and d for a free crystal. Both change sign in the inverted crystal.", "The values leave out spin–orbit coupling.", "The remaining notes are on the crystal's structure and ground state.", "The gap in r²SCAN is typically 20 to 30% too narrow, by our tests."], "values": {"largest_longitudinal_e_C_per_m2": 0.18, "largest_longitudinal_d_pC_per_N": 1.9, "largest_shear_d_pC_per_N": 3.9, "size_of_hydrostatic_d_pC_per_N": 0.0, "largest_longitudinal_g_mV_m_per_N": 20.9, "largest_thickness_coupling_k2_percent": 0.2, "largest_shear_thickness_coupling_k2_percent": 0.7, "largest_clamped_film_e31f_C_per_m2": 0.26, "largest_harvesting_figure_GPa": 0.77, "e_C_per_m2": {"e14": -0.01, "e22": 0.18}, "d_pC_per_N": {"d14": 1.3, "d22": 1.9}, "elastic_constants_GPa": {"C11": 204, "C12": 100, "C13": 50.7, "C33": 105, "C44": 34.7, "C15": -15.2}}, "structure": {"cell": {"a": 5.352, "c": 5.778}, "sites": [["Ba", "1a", 0, 0, 0], ["Sn", "1d", "1/3", "2/3", 0.5], ["Te", "1f", "2/3", "1/3", 0.5], ["O", "6l", 0.3922, 0.0184, 0.6927]], "relaxed_in": "r²SCAN", "starting_structure": "a calculated one, made by putting other elements into a structure from the Materials Project or the Crystallography Open Database and relaxing it with the learned potential PET-OMat"}, "ground_state": {"method": "r²SCAN", "program": "dft", "energy_above_hull_meV_per_atom": 0, "magnetic_order": "none"}, "notes_on_the_results": {"notes": ["The longitudinal e is largest in size along the lattice's [1 −1 0], at +0.18 C/m². Of that, 0.00 comes from the electrons with the atoms held, and +0.18 from the atoms' shifts, to which the vibration at 281 cm⁻¹ (49% O and 44% Sn, by kinetic energy) gives +0.42.", "A plate's most nearly longitudinal thickness vibration has a coupling k² of up to 0.2%, with the plate's normal along the lattice's [1 −1 0]. Along it, the static permittivity with the cell held is 10.1, and the stiffness against stretching is 204 GPa. A shear thickness vibration's k² is up to 0.7%, with the normal along (x, y, z) = (−0.99, 0.00, 0.16). Its motion is along (x, y, z) = (0.00, 1.00, 0.00), with an e of 0.17 C/m² in size and a stiffness at zero field of 46.7 GPa. The static permittivity along that normal is 10.0.", "In a film that its substrate holds in the plane, the transverse coefficient e₃₁,f, which is the charge on its faces for a stretch in the plane, is up to 0.26 C/m² in size, with the film's normal along the lattice's [1 −1 0]. With that normal, e₃₁,f is −0.26 C/m² for a stretch along (x, y, z) = (0.50, 0.87, 0.00), against −0.04 for one across that. Of the −0.26, 0.00 comes from the electrons with the atoms held, and −0.26 from the atoms' shifts, to which the vibration at 281 cm⁻¹ (49% O and 44% Sn, by kinetic energy) gives −0.63. The harvesting figure e₃₁,f²/ε is up to 0.77 GPa, with the normal along the lattice's [1 −1 0], where the film's relative permittivity is 10.1.", "In size, the largest longitudinal d is 1.9 pC/N, along the lattice's [1 −1 0]. The largest voltage coefficient g of a plate with electrodes on its faces, which is d over the free crystal's permittivity, both along its normal, is 20.9 mV m/N, along the lattice's [1 −1 0]. The largest shear coefficient of any cut is 3.9 pC/N in size, with the field along (x, y, z) = (−0.99, 0.00, 0.16), and the shear in a plane that contains the field. The crystal isn't polar, so an equal pressure on all sides gives no polarisation."]}, "run_times": {"this_property": ["r²SCAN DFPT Γ-point phonons, permittivity and Born charges with their ground state (9 atoms, 81 k-points, further k-points of its own for the field's response): 16 s on 16 vCPUs (AMD EPYC).", "r²SCAN single point with Berry-phase polarisation, 5 runs (9 atoms, 5×5×5 k-mesh): 11 to 15 s each on 4 vCPUs (AMD EPYC), summing to 62 s.", "Together these used 8.4 vCPU-minutes."]}}